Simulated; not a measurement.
{"formula": "RbK3Au2Sb2", "space_group": "Pm", "property": "effective masses", "method": {"name": "r²SCAN+rVV10 without spin–orbit coupling or phonons, as the bare bands' conductivity masses, averaged over each edge's carriers at 300 K", "program": "The DFT code and BoltzTraP2 26.3.1", "known_error": "In our tests against HSE06 with spin–orbit coupling, r²SCAN's mean masses were 8% off for the electrons of 12 semiconductors and 13% off for the holes of nine, which were mostly too light."}, "notes": ["A carrier's mass is the harmonic mean over directions.", "The distance to the next band is the least at one k-point, among the states within 0.1 eV of the edge.", "Spin–orbit coupling on its heavy atoms can change the masses markedly.", "Coordinates of k are in the reciprocal axes of the conventional cell.", "The remaining notes are on the crystal's structure and ground state.", "Without spin–orbit coupling, a narrow gap in r²SCAN+rVV10 of a compound of Sb, Te, Hg or Tl can be too wide as well as too narrow."], "structure": {"cell": {"a": 6.401, "b": 6.527, "c": 6.751, "beta": 106.55}, "sites": [["Rb", "1a", 0, 0, 0], ["K", "1a", 0.3478, 0, 0.6716], ["K", "1b", 0.0345, 0.5, 0.3141], ["K", "1b", 0.685, 0.5, 0.6434], ["Au", "2c", 0.5224, 0.2534, 0.1567], ["Sb", "1a", 0.7718, 0, 0.4321], ["Sb", "1b", 0.2596, 0.5, 0.8826]], "relaxed_in": "r²SCAN+rVV10", "starting_structure": "a calculated one from the Open Quantum Materials Database"}, "values": {"electron_mass_mₑ": 0.36, "electron_masses_by_direction_mₑ": {"along b": 0.19, "at 20° from c": 0.65, "at 20° from the normal to the bc plane": 0.75}, "electron_density_of_states_mass_mₑ": 0.43, "effective_density_of_conduction_states_at_300_K_per_cm3": 7.1e+18, "conduction_bottom_at": "Γ", "distance_to_the_next_conduction_band_eV": 0.58, "hole_mass_mₑ": 1.9, "hole_masses_by_direction_mₑ": {"at 13° from [101]": 1.6, "along b": 1.6, "at 16° from [10−1]": 3.3}, "hole_density_of_states_mass_mₑ": 2.1, "effective_density_of_valence_states_at_300_K_per_cm3": 7.6e+19, "valence_top_at": "zone-boundary point k = (0.5, 0, −0.5)", "distance_to_the_next_valence_band_eV": 0.51}, "ground_state": {"method": "r²SCAN+rVV10", "program": "dft", "energy_above_hull_meV_per_atom": 3, "magnetic_order": "none"}, "run_times": {"this_property": ["r²SCAN+rVV10 single point with band energies, 6 runs (8 atoms, 36 k-points): from 8 s (bands at 262 k-points) to 26 s (bands at 320 k-points) on 16 vCPUs, summing to 90 s.", "BoltzTraP2, band interpolation and Boltzmann transport (8 atoms, 4 bands, 751 irreducible k-points): 24 s on 4 vCPUs (AMD EPYC).", "Together these used 26 vCPU-minutes."]}}